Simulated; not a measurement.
{"formula": "TlBa2PrCu2O7", "space_group": "P4/mmm", "property": "altermagnetism and spin splitting", "method": {"name": "r²SCAN+U (U = 3 eV on Cu)", "program": "our DFT code", "known_error": "Its classing of a given order agreed with a second analysis for all 137 antiferromagnets in our tests, so it is as sure as the calculated order and structure."}, "notes": ["The class leaves out the moments of the 4f electrons that are held in the core, and so holds only while those have no order of their own.", "The values leave out spin–orbit coupling.", "The remaining notes are on the crystal's structure and ground state.", "Pr is calculated as trivalent, with its 4f electrons held in the core, so their moment and levels are left out. Its PAW file is pslibrary's, regenerated with an added f projector that was set by agreement with VASP.", "Pr's filled 4f level can really lie above the anions' bands, and narrow the gap greatly.", "VASP's runs for spin–orbit coupling didn't start from the ground state's filling of the orbitals, and with a U they may have ended in others.", "In our tests on ten oxides and oxychlorides of divalent Cu, the gap in r²SCAN with a U missed measured ones by 0.4 eV on average, and was from 1.0 too narrow to 0.4 too wide.", "The ground state's values with spin–orbit coupling are our DFT code's without it, plus the changes that VASP finds in r²SCAN+U, since our DFT code can't add it with our PAW files that hold 4f electrons in the core.", "r²SCAN+U can choose the wrong magnetic order, or give one to a crystal that really has none.", "Where Cu is beyond divalent, the gap and the moments can be false: r²SCAN with a U gave both to LaCuO₃, whose films are paramagnetic metals (Wang et al., arXiv:2504.07369, 2025)."], "values": {"is_altermagnet_without_4f_moments": false, "largest_spin_moment_within_a_sphere_without_4f_moments_μB": 0.58}, "structure": {"cell": {"a": 3.902, "c": 12.647}, "sites": [["Tl", "1a", 0, 0, 0], ["Ba", "2h", 0.5, 0.5, 0.2037], ["Pr", "1d", 0.5, 0.5, 0.5], ["Cu", "2g", 0, 0, 0.3621], ["O", "1c", 0.5, 0.5, 0], ["O", "2g", 0, 0, 0.1636], ["O", "4i", 0, 0.5, 0.3773]], "relaxed_in": "r²SCAN+U (U = 3 eV on Cu)", "starting_structure": "a calculated one from the Open Quantum Materials Database"}, "ground_state": {"method": "r²SCAN+U", "program": "our DFT code", "energy_above_hull_meV_per_atom": 0, "magnetic_order_without_4f_moments": "antiferromagnetic"}, "notes_on_the_results": {"notes": ["In the calculated order, spins are opposed in all of the Cu–Cu pairs at 3.49 Å and in all at 3.90 Å. The real crystal's pattern can be another.", "It isn't an altermagnet, since a translation takes one spin's atoms to the other's, which makes the two spins' bands the same at every k-point. None of the orders that were searched is one."]}}